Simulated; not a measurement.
{"formula": "BaTiGe3O9", "space_group": "P-6c2", "property": "lattice thermal conductivity", "of": {"temperature_K": 300}, "method": {"name": "harmonic phonons by finite displacements in r²SCAN", "program": "Our DFT code for the forces and phonopy 4.13 for the interpolation, with our own scripts for the force constants and sums", "known_error": "In our tests of r²SCAN, 11 of 136 crystals with a measured structure had an imaginary mode, and in 7 crystals whose lowest mode was at 20i to 73i cm⁻¹, VASP's lay within 9 cm⁻¹ of it."}, "notes": ["The remaining notes are on the crystal's structure and ground state.", "In a wide-gap oxide of Ti, V, Nb, Ta, Mo or W, the gap in r²SCAN is typically 0 to 15% below the measured edge of absorption, by our tests."], "values": {"conductivity_W_per_m_K": null}, "structure": {"cell": {"a": 6.825, "c": 10.201}, "sites": [["Ba", "2a", 0, 0, 0], ["Ti", "2c", "1/3", "2/3", 0], ["Ge", "6k", 0.4448, 0.0329, 0.25], ["O", "6k", 0.3929, 0.2634, 0.25], ["O", "12l", 0.1088, 0.4199, 0.1078]], "relaxed_in": "r²SCAN", "starting_structure": "a calculated one from the Materials Project"}, "ground_state": {"method": "r²SCAN", "program": "our DFT code", "energy_above_hull_meV_per_atom": 19, "magnetic_order": "none"}, "notes_on_the_results": {"notes": ["No conductivity was calculated, since the Boltzmann equation needs every phonon to be real.", "There are imaginary modes at 1 of the 4 wavevectors that were calculated. The lowest calculated mode is 29i cm⁻¹ at M. It has 54% of its kinetic energy on Ba and 37% on O, and moves the atoms mostly along c. So the crystal would distort at 0 K, unless zero-point motion prevents it. Heat can make such a structure stable, which harmonic phonons can't show."]}, "run_times": {"this_property": ["Our DFT code, r²SCAN single point (28 atoms, 48 k-points): 37 s on 4 vCPUs (AMD EPYC).", "Our DFT code, r²SCAN single point, 71 runs: from 10 s (28 atoms, 48 k-points) to 41 s (56 atoms, 24 k-points) on 16 vCPUs (AMD EPYC), summing to 31 min.", "Our DFT code, r²SCAN DFPT permittivity and Born charges with their ground state (28 atoms, 48 k-points, further k-points of its own for the field's response): 21 s on 16 vCPUs (AMD EPYC).", "phonopy, phonon spectrum and thermal properties from given force constants (28 atoms): 5 s on 4 vCPUs (AMD EPYC).", "phonopy, phonon density of states from given force constants (28 atoms): 3 s on 4 vCPUs (AMD EPYC).", "Together these used 8.4 vCPU-hours."]}}